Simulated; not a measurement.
{"formula": "CaPbI4", "space_group": "C2/m", "property": "electric field gradients and quadrupole couplings", "method": {"name": "r²SCAN+rVV10", "program": "dft", "known_error": "In our tests on 74 crystals, 83 quadrupole couplings of various elements lay typically 10% from the measured ones, and within 25% four times in five, though small ones can be far off."}, "notes": ["The gradients are for atoms at rest. Vzz is the tensor's principal value of largest size. A coupling is the size of eQVzz/h, for the isotope's tabulated quadrupole moment Q (Stone, IAEA, INDC(NDS)-0833, 2021). A site's number counts its element's sites in the structure's order.", "Spin–orbit coupling is left out, which can move the gradients at and beside Pb and I. In our tests it moved some heavy elements' by next to nothing, and Bi's in Bi₂Se₃ by over half.", "We haven't compared a gradient at Pb with measurement, so the known error doesn't cover it.", "The remaining notes are on the crystal's structure and ground state.", "Without spin–orbit coupling, the gap in r²SCAN+rVV10 of a halide of Tl or Pb is typically about 10% too narrow.", "With spin–orbit coupling a gap in r²SCAN+rVV10 is usually too narrow, so it needn't be nearer the real one than the gap without."], "values": {"sites": {"Ca": {"Vzz_1e21_V_per_m2": 0.175, "asymmetry": 0.34, "isotope": "43Ca", "quadrupole_coupling_size_MHz": 0.173, "highest_NQR_line_MHz": 0.037}, "Pb": {"Vzz_1e21_V_per_m2": 2.0, "asymmetry": 0.17}, "I1": {"Vzz_1e21_V_per_m2": -9.8, "asymmetry": 0.3, "Vzz_axis": "towards a neighbouring Ca", "isotope": "127I", "quadrupole_coupling_size_MHz": 163, "highest_NQR_line_MHz": 48.1}, "I2": {"Vzz_1e21_V_per_m2": 9.78, "asymmetry": 0.35, "Vzz_axis": "towards a neighbouring Pb", "isotope": "127I", "quadrupole_coupling_size_MHz": 163, "highest_NQR_line_MHz": 47.7}}}, "structure": {"cell": {"a": 15.999, "b": 4.51, "c": 7.888, "beta": 119.18}, "sites": [["Ca", "2a", 0, 0, 0], ["Pb", "2d", 0, 0.5, 0.5], ["I", "4i", 0.1311, 0, 0.8072], ["I", "4i", 0.3718, 0, 0.7138]], "relaxed_in": "r²SCAN+rVV10", "starting_structure": "a calculated one from the Materials Project"}, "ground_state": {"method": "r²SCAN+rVV10", "program": "dft", "energy_above_hull_meV_per_atom": 1, "magnetic_order": "none"}, "notes_on_the_results": {"notes": ["By Löwdin's projections, I1's p orbital along the axis of Vzz holds 1.84 electrons, and the two across it 1.74 each on average; I2's p orbital along the axis of Vzz holds 1.72 electrons, and the two across it 1.83 each on average. These counts move charge from anions to cations, so they compare only between sites with like neighbours, and to about 0.03 electron. In our tests an imbalance of under 0.2 electron followed the gradient poorly."]}, "run_times": {"this_property": ["r²SCAN+rVV10 single point with electric field gradients (6 atoms, 200 k-points): 38 s on 4 vCPUs (Intel Xeon).", "r²SCAN+rVV10 single point (6 atoms, 200 k-points): 53 s on 4 vCPUs (Intel Xeon).", "Together these used 6.1 vCPU-minutes."]}}